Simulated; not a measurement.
{"formula": "La8CoIr3", "space_group": "R-3m", "property": "Bader charges", "method": {"name": "r²SCAN+rVV10, with Bader's analysis of the density", "program": "our DFT code", "known_error": "In our tests on over 100 crystals, our DFT code's and VASP's mean charges of an element differed by 0.01 e in the median, and by about 0.3 e at most, in perchlorates, where our DFT code's match a calculation with all the electrons."}, "notes": ["Sites are numbered by element in the order of the structure's list, and are given only where an element's atoms differ by 0.05 e or more.", "A Bader charge is not an oxidation state: in a salt it's usually smaller, and in an alloy it also counts how the atoms share the space.", "Our own script averages the atoms' charges, and gives any maximum of the density on a bond between two like atoms of a non-metal or metalloid to those atoms.", "The values leave out spin–orbit coupling.", "The remaining notes are on the crystal's structure and ground state.", "r²SCAN puts the magnetic metals Cr, Fe and Co too low in energy beside many of their compounds, so one that has been made can seem unstable, most of all where that element is among its competing phases."], "caution": "Some of these results are doubtful; see the notes after them.", "values": {"mean_charges_e": null}, "structure": {"cell": {"a": 8.554, "c": 17.407}, "sites": [["La", "6c", 0, 0, 0.2516], ["La", "18h", 0.1626, 0.8374, 0.0819], ["Co", "3a", 0, 0, 0], ["Ir", "9e", 0.5, 0, 0]], "relaxed_in": "r²SCAN+rVV10", "starting_structure": "a calculated one from the Alexandria database"}, "ground_state": {"method": "r²SCAN+rVV10", "program": "our DFT code", "energy_above_hull_meV_per_atom": 63, "magnetic_order": "ferromagnetic"}, "notes_on_the_results": {"notes": ["A run for this analysis departs from the ground state's: a moment differs by 1.25 μB. So one of the two isn't converged, or they are in different states. For that reason its figures, which follow, don't count as the crystal's values.", "Bader charges, in e, as each element's mean: La +0.98, Co −1.65 and Ir −2.06.", "Where an element's atoms differ, their charges by site are: La1 +1.02 and La2 +0.97.", "The atoms' regions have mean volumes, in Å³, of: La 29.8, Co 26.6 and Ir 34.3.", "The remaining notes are on the crystal's structure and ground state.", "The crystal's strongest bonds, judged by their lengths, formed layers before its relaxation, and now form a three-dimensional network.", "DFT often gives a metal weak moments that the real one lacks, so this one's may not be real."]}, "run_times": {"this_property": ["Our DFT code, r²SCAN+rVV10 single point with Bader charges (12 atoms, 7×7×7 k-mesh, spin-polarised): 2.0 min on 16 vCPUs (AMD EPYC)."]}}